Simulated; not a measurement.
{"formula": "PaMnH6", "space_group": "R-3m", "property": "refractive index and optical absorption", "method": {"name": "r²SCAN by independent particles, moved to HSE06's gap, without excitons, local fields, phonons or spin–orbit coupling", "program": "dft", "known_error": "In our tests on 54 crystals with direct gaps over 1.2 eV, it missed the refractive index measured below the gap by 3% on average, while Abbe numbers were about a quarter too high, and absorption near the edge was often only half the measured."}, "notes": ["If p, d or f levels of Pa form a band edge, spin–orbit coupling mixes them, which can brighten a weak or forbidden transition, though not one that parity forbids, and can shrink the spread between polarisations. r²SCAN misplaces the f levels of Pa, so the transitions from or to them are unreliable.", "The onsets share the error of HSE06's gap. In our three tests on gaps that end in an empty f level, HSE06 without spin–orbit coupling lay 0 to 1.1 eV above the measured optical gap.", "Coordinates of k are in the reciprocal axes of the conventional cell.", "The remaining notes are on the crystal's structure and ground state.", "Few compounds of Pa have been made, so a missing competing phase is likelier than usual."], "caution": "Some of these results are doubtful; see the notes after them.", "structure": {"cell": {"a": 4.264, "c": 10.683}, "sites": [["Pa", "3a", 0, 0, 0], ["Mn", "3b", 0, 0, 0.5], ["H", "18h", 0.1518, 0.8482, 0.2454]], "relaxed_in": "r²SCAN", "starting_structure": "a calculated one from the Alexandria database"}, "values": {"refractive_index_at_long_wavelengths": 3.69, "electronic_permittivity": 13.7, "refractive_index_at_589_nm": 4.78, "refractive_index_at_589_nm_by_polarisation": {"across c": 4.77, "along c": 4.82}, "birefringence_at_long_wavelengths": 0.14, "birefringence_at_589_nm": 0.05, "abbe_number": null, "onset_of_direct_absorption_at_1_per_μm_eV": 1.8, "onset_above_band_gap_eV": 0.53, "onset_of_direct_absorption_at_10_per_μm_eV": 1.94, "direct_absorption_at_589_nm_per_μm": 61, "efficiency_of_an_ideal_solar_cell_0.5_μm_thick_by_direct_absorption_percent": 17.3}, "ground_state": {"method": "r²SCAN", "program": "dft", "energy_above_hull_meV_per_atom": 0, "magnetic_order": "none"}, "notes_on_the_results": {"notes": ["Every transition is moved up by 0.70 eV, which makes the least direct gap 1.80 eV, as in HSE06. The band gap in HSE06 is 1.27 eV, and without phonons nothing is absorbed between the two.", "The transition across r²SCAN's least direct gap, at the zone-boundary point k = (0, 0.5, 1), is weak: its Kane energy 2|p|²/m is 0.29 eV, as a mean over polarisations (0.43 across c and 0.00 along c). The first transition at that point whose mean Kane energy is 1 eV or more lies 2.92 eV higher.", "Some polarisation reaches 1 per μm at 1.80 eV, and at 1.91 eV all of them do, a spread of 0.12 eV. By axis, it is first reached at 1.80 eV across c and 1.91 eV along c.", "Up to 9 eV, the mean ε₂, smoothed by 0.1 eV, has peaks of 22 at 2.1 eV, 23 at 2.8 eV and 11 at 4.7 eV.", "Light of 589 nm lies above the direct gap, so the index there is the real part of a complex one, which we haven't tested and which can change fast with the wavelength. The mean index doesn't rise from 656 nm to 486, where it is 5.42 and 4.28, so it has no Abbe number.", "Sunlight (AM1.5G) offers 36.9 mA/cm² above the band gap of 1.27 eV, of which a film 500 nm thick on a mirror, with no reflection at its front, absorbs 19.7 by direct transitions. With only the radiative loss of a perfect absorber with that gap, a film's efficiency would be 17.3%. With so indirect a gap a real film also absorbs with a phonon's help, as silicon does, and could be far more efficient.", "Spin–orbit coupling, which is left out, narrows the least direct gap by 0.20 eV, and may move the onsets by as much.", "The remaining notes are on the crystal's structure and ground state.", "At its size, the gap in r²SCAN is typically 20 to 40% too narrow, by our tests, and can be under half the real one."]}, "run_times": {"this_property": ["HSE06 single point with band energies (8 atoms, 7×7×7 k-mesh, bands at 7 k-points): 2.1 min on 16 vCPUs (Intel Xeon).", "r²SCAN single point with independent-particle optics (8 atoms, 8×8×8 k-mesh, 51 bands, k·p interpolation between the k-points): 22 s on 4 vCPUs (AMD EPYC).", "r²SCAN single point with independent-particle optics (8 atoms, 8×8×8 k-mesh, 1 k-point for the optics, 27 empty bands): 8 s on 4 vCPUs (AMD EPYC).", "Together these used 35 vCPU-minutes."]}}